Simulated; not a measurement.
{"material": "amorphous Hf₀.₇Y₀.₃O₁.₈₅ on GaN", "family": "amorphous insulators on GaN and silicon carbide", "design": {"channel": "GaN", "host": "Hf", "guest": "Y", "share": 0.3, "nitrogen": 0}, "what": "one cell of amorphous Hf₀.₇Y₀.₃O₁.₈₅", "formula": "Hf24Y10O63", "method": "Quenched from the melt with the learned potential PET-MAD, which also gave the vibrations, and relaxed with its cell in r²SCAN (our DFT code). The gap with vibrations is from one snapshot, so its difference from the gap at rest is noisy. A gap is at Γ. It passes over one filled level for every 20 anions, and up to as many empty ones that are spread over fewer than ten atoms. The optical permittivity is from r²SCAN in VASP.", "check_against_measurements": {"summary": "Barriers for holes were compared with 18 photoemission values from three groups, mostly of simple oxides on GaN. A change of insulator within one group's values was 0.63 eV off, against 1.03 eV for predicting no change, but among the metal oxides alone it was hardly better than predicting no change. Barriers for electrons failed the same check (1.6 eV off, no better than no change), and oxynitrides, the interface's own dipole and the other properties are unchecked.", "properties": {"barrier for holes": {"bar": "missed, with an error in a change of 0.63 eV, where 0.5 was allowed and predicting no change gives 1.03", "least_change_taken_as_resolved": "0.65 eV"}}, "failed": {"barrier for electrons": "an error in a change of 1.63 eV, against a bar of 0.50 and 1.60 for predicting no change"}}, "known_limit": "Against 12 measured cases on GaN and SiC, ten of this method's conduction edges were within about 0.8 eV, as often high as low. MgO's was about 3 eV too low, and that of an oxide of Al and Ti 1.5 eV too high. So a change in the barrier for electrons between insulators was no better than predicting none.", "caveats": ["By our own rule, a cell is partly crystallised if its cations' strongest Bragg peak is over half a perfect crystal's. Glassy ones have 0.15 to 0.4 of it, and some lie between.", "The hybrid's gaps of these glasses can miss those of real films by about 2 eV either way. Silica's is 9.9 eV against a measured 8.9 (Afanas'ev and Stesmans, 2000), and MgO's barriers on GaN are 2.3 eV for holes and 0.1 for electrons, against a measured 1.2 and 2.8 (Supardan and colleagues, 2019)."], "quench_ps": 14.1, "partly_crystallised": false, "density_g_cm3": 7.402, "optical_permittivity_zz": 3.777, "gap_ev": {"r2scan": 4.72, "hse06": 5.776, "dielectric_dependent_pbe0": 6.667, "dielectric_dependent_pbe0_with_vibrations": 6.242}, "cations": {"Hf": {"anions_around": 6.167, "median_bond_angstrom": 2.093}, "Y": {"anions_around": 6.7, "median_bond_angstrom": 2.33}}, "largest_force_left_ev_angstrom": 0.02, "structure_from_learned_potential": {"lattice_angstrom": [[11.177, 0.0, 0.0], [0.0, 11.177, 0.0], [0.0, 0.0, 11.177]], "sites_fractional": [["O", 0.5554, 0.5929, 0.0377], ["Y", 0.939, 0.5477, 0.1396], ["O", 0.8503, 0.9399, 0.4629], ["O", 0.0754, 0.418, 0.2357], ["Hf", 0.9369, 0.0945, 0.4924], ["Y", 0.6807, 0.0348, 0.2809], ["O", 0.5675, 0.0193, 0.8129], ["Hf", 0.4705, 0.1803, 0.0881], ["O", 0.8662, 0.6585, 0.5322], ["O", 0.604, 0.2121, 0.2117], ["Hf", 0.7046, 0.3644, 0.1771], ["O", 0.3377, 0.9574, 0.3881], ["O", 0.3737, 0.735, 0.3067], ["O", 0.6248, 0.5978, 0.5449], ["O", 0.0751, 0.2365, 0.0902], ["Hf", 0.9677, 0.2658, 0.2514], ["Hf", 0.2039, 0.8783, 0.4863], ["Hf", 0.4533, 0.3433, 0.3158], ["O", 0.2208, 0.9594, 0.1471], ["Hf", 0.3806, 0.0289, 0.7969], ["O", 0.6314, 0.3901, 0.363], ["O", 0.8591, 0.6974, 0.0473], ["O", 0.8268, 0.9186, 0.2124], ["Hf", 0.4588, 0.4473, 0.963], ["O", 0.1556, 0.6474, 0.7644], ["O", 0.7983, 0.4293, 0.5473], ["O", 0.8365, 0.2067, 0.3776], ["O", 0.8249, 0.5971, 0.7676], ["O", 0.9561, 0.7877, 0.824], ["Y", 0.7145, 0.7641, 0.1757], ["O", 0.6173, 0.6238, 0.2944], ["O", 0.0864, 0.8355, 0.342], ["Hf", 0.1462, 0.132, 0.6624], ["O", 0.0304, 0.2792, 0.799], ["O", 0.0686, 0.4626, 0.9907], ["O", 0.3765, 0.084, 0.9676], ["O", 0.0212, 0.487, 0.6699], ["O", 0.4968, 0.0215, 0.1684], ["O", 0.3384, 0.2617, 0.1843], ["Y", 0.1813, 0.093, 0.009], ["Hf", 0.6752, 0.5069, 0.6989], ["Hf", 0.3188, 0.6713, 0.7178], ["Hf", 0.986, 0.6652, 0.6879], ["O", 0.6168, 0.6903, 0.7864], ["O", 0.3275, 0.7594, 0.5608], ["O", 0.5586, 0.275, 0.9628], ["Y", 0.9032, 0.2968, 0.9536], ["O", 0.7712, 0.8893, 0.7796], ["Hf", 0.7938, 0.7297, 0.8852], ["Y", 0.6473, 0.2102, 0.7927], ["O", 0.8569, 0.674, 0.3017], ["O", 0.0333, 0.2435, 0.5518], ["O", 0.5512, 0.8986, 0.5681], ["O", 0.7845, 0.3633, 0.7863], ["O", 0.4031, 0.2676, 0.4738], ["O", 0.522, 0.4132, 0.1492], ["O", 0.534, 0.4394, 0.7963], ["Hf", 0.932, 0.7892, 0.4279], ["Hf", 0.1945, 0.3909, 0.0999], ["O", 0.4178, 0.8379, 0.7992], ["O", 0.839, 0.4358, 0.2828], ["O", 0.7997, 0.4455, 0.0469], ["Hf", 0.4975, 0.7333, 0.9438], ["O", 0.0605, 0.7806, 0.5652], ["O", 0.3842, 0.6043, 0.8767], ["O", 0.3325, 0.5047, 0.6603], ["O", 0.8139, 0.1308, 0.8794], ["Hf", 0.4107, 0.343, 0.6401], ["Y", 0.4438, 0.0655, 0.5106], ["O", 0.2946, 0.0063, 0.6284], ["O", 0.2461, 0.2838, 0.685], ["O", 0.318, 0.5221, 0.1035], ["O", 0.5981, 0.3384, 0.6188], ["O", 0.6131, 0.1216, 0.4435], ["Y", 0.1667, 0.4329, 0.7993], ["O", 0.4146, 0.7728, 0.0925], ["Hf", 0.3743, 0.9, 0.2168], ["O", 0.0194, 0.1054, 0.3071], ["Y", 0.0169, 0.9506, 0.19], ["O", 0.9838, 0.0467, 0.6896], ["O", 0.2994, 0.3533, 0.9428], ["O", 0.3953, 0.4987, 0.3428], ["O", 0.111, 0.0295, 0.5084], ["Hf", 0.701, 0.2684, 0.4858], ["Hf", 0.7532, 0.5542, 0.4126], ["Y", 0.51, 0.7435, 0.4464], ["Hf", 0.9149, 0.9888, 0.8378], ["O", 0.8348, 0.2352, 0.1374], ["Hf", 0.9223, 0.3372, 0.6609], ["O", 0.5903, 0.8638, 0.3087], ["O", 0.1983, 0.063, 0.8221], ["O", 0.4532, 0.1723, 0.7041], ["O", 0.009, 0.9949, 0.9921], ["Hf", 0.4438, 0.6038, 0.2012], ["O", 0.8066, 0.1874, 0.61], ["Hf", 0.6036, 0.8695, 0.7302], ["O", 0.6558, 0.8127, 0.9848]]}, "structure_after_r2scan": {"lattice_angstrom": [[10.997, 0.029, -0.134], [0.029, 11.188, -0.162], [-0.134, -0.162, 11.273]], "sites_fractional": [["O", 0.557, 0.5931, 0.0422], ["Y", 0.9404, 0.548, 0.146], ["O", 0.8482, 0.939, 0.4574], ["O", 0.0773, 0.4151, 0.2367], ["Hf", 0.9352, 0.0947, 0.4872], ["Y", 0.6766, 0.0373, 0.2761], ["O", 0.5693, 0.0192, 0.8123], ["Hf", 0.4701, 0.1851, 0.0859], ["O", 0.8667, 0.66, 0.5322], ["O", 0.6009, 0.2169, 0.2156], ["Hf", 0.7023, 0.3663, 0.1758], ["O", 0.3407, 0.9558, 0.392], ["O", 0.3684, 0.736, 0.3062], ["O", 0.6232, 0.5999, 0.5464], ["O", 0.0729, 0.2355, 0.0867], ["Hf", 0.9677, 0.2629, 0.2491], ["Hf", 0.2069, 0.8769, 0.487], ["Hf", 0.4493, 0.3435, 0.3172], ["O", 0.2231, 0.9588, 0.1493], ["Hf", 0.3814, 0.0298, 0.7963], ["O", 0.6295, 0.3944, 0.3628], ["O", 0.8684, 0.7003, 0.0511], ["O", 0.8207, 0.9193, 0.207], ["Hf", 0.4618, 0.4465, 0.9624], ["O", 0.1593, 0.6487, 0.7659], ["O", 0.7984, 0.431, 0.5474], ["O", 0.8343, 0.2071, 0.3726], ["O", 0.8291, 0.5982, 0.7664], ["O", 0.9618, 0.7878, 0.823], ["Y", 0.7117, 0.7619, 0.1757], ["O", 0.6149, 0.6268, 0.2987], ["O", 0.0862, 0.832, 0.3427], ["Hf", 0.1438, 0.1304, 0.6646], ["O", 0.0322, 0.2809, 0.7984], ["O", 0.0652, 0.459, 0.9924], ["O", 0.3767, 0.086, 0.965], ["O", 0.0249, 0.4866, 0.6702], ["O", 0.4961, 0.0261, 0.1622], ["O", 0.3334, 0.2617, 0.1834], ["Y", 0.1806, 0.0875, 0.012], ["Hf", 0.6738, 0.508, 0.699], ["Hf", 0.3217, 0.6702, 0.7163], ["Hf", 0.9889, 0.6651, 0.6859], ["O", 0.6159, 0.6841, 0.7889], ["O", 0.3313, 0.757, 0.5623], ["O", 0.568, 0.276, 0.968], ["Y", 0.9052, 0.301, 0.9533], ["O", 0.7719, 0.8873, 0.7865], ["Hf", 0.8025, 0.7295, 0.8884], ["Y", 0.6479, 0.2141, 0.7917], ["O", 0.856, 0.674, 0.303], ["O", 0.0335, 0.2417, 0.5532], ["O", 0.5549, 0.8994, 0.5734], ["O", 0.7856, 0.3666, 0.7853], ["O", 0.4003, 0.2698, 0.4721], ["O", 0.5154, 0.4137, 0.149], ["O", 0.5344, 0.431, 0.7973], ["Hf", 0.9343, 0.7883, 0.43], ["Hf", 0.1949, 0.389, 0.102], ["O", 0.418, 0.8372, 0.8032], ["O", 0.839, 0.4367, 0.2841], ["O", 0.7972, 0.4491, 0.0502], ["Hf", 0.4971, 0.7309, 0.9471], ["O", 0.065, 0.7803, 0.5668], ["O", 0.3851, 0.6002, 0.8751], ["O", 0.3339, 0.5048, 0.6556], ["O", 0.8182, 0.1333, 0.8737], ["Hf", 0.4089, 0.3426, 0.6395], ["Y", 0.447, 0.067, 0.5156], ["O", 0.2945, 0.0035, 0.6296], ["O", 0.2476, 0.2827, 0.6914], ["O", 0.3088, 0.5286, 0.1002], ["O", 0.5976, 0.3408, 0.6153], ["O", 0.6102, 0.1227, 0.4392], ["Y", 0.1686, 0.4349, 0.8049], ["O", 0.4176, 0.7727, 0.0953], ["Hf", 0.3815, 0.9011, 0.2207], ["O", 0.0185, 0.1021, 0.3016], ["Y", 0.0157, 0.9418, 0.1873], ["O", 0.9798, 0.0454, 0.6844], ["O", 0.3038, 0.35, 0.9472], ["O", 0.3891, 0.4994, 0.3387], ["O", 0.1098, 0.0281, 0.5065], ["Hf", 0.6992, 0.2707, 0.4821], ["Hf", 0.7513, 0.5547, 0.4146], ["Y", 0.508, 0.7461, 0.4466], ["Hf", 0.9186, 0.9895, 0.8341], ["O", 0.8321, 0.2373, 0.133], ["Hf", 0.9229, 0.3386, 0.6614], ["O", 0.5803, 0.8676, 0.3035], ["O", 0.1938, 0.0604, 0.8226], ["O", 0.4564, 0.1713, 0.702], ["O", 0.0079, 0.9908, 0.9928], ["Hf", 0.4386, 0.6037, 0.2012], ["O", 0.8061, 0.1899, 0.6042], ["Hf", 0.6021, 0.8649, 0.7348], ["O", 0.6582, 0.8098, 0.9844]]}, "run_times": ["r²SCAN and HSE06 on the channel's crystal in our DFT code (4 atoms): 11 s on 16 vCPUs (Intel Xeon).", "melt, quench and vibrations of the glass with PET-MAD, 6 runs (97 atoms): 1,533 to 2,542 s each on 4 vCPUs (AMD EPYC).", "r²SCAN relaxation of the glass in our DFT code, 6 runs (97 atoms): 140 to 791 s each on 16 vCPUs (AMD EPYC, Intel Xeon).", "levels of the glass in our DFT code, once with HSE06 and twice with dielectric-dependent PBE0, 6 runs (97 atoms): 467 to 721 s each on 16 vCPUs (AMD EPYC, Intel Xeon).", "melt and quench of the insulator on the channel with PET-MAD, 10 runs (291 atoms): 1,187 to 2,361 s each on 16 vCPUs (AMD EPYC, Intel Xeon).", "r²SCAN relaxation of the stack in our DFT code, 10 runs (381 atoms): 486 to 1,016 s each on 16 vCPUs (AMD EPYC, Intel Xeon)."]}